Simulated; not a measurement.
{"formula": "YGaF6", "space_group": "Fm-3m", "property": "spin–orbit splittings at the band edges", "method": {"name": "r²SCAN with spin–orbit coupling", "program": "dft", "known_error": "In our tests on 11 semiconductors with no atom heavier than tellurium, r²SCAN's split-off energies were typically 5% under the measured ones (in Carrier and Wei, arXiv:cond-mat/0403409), while its gaps are usually too narrow, and its spin splittings have had only one test against measurement (Sakano et al., arXiv:1205.3005)."}, "notes": ["The bands, and so the gap, were made self-consistent with spin–orbit coupling, with no atom moved.", "The crystal has an inversion, which with time reversal keeps every level twofold, so no band's spins are split.", "The remaining notes are on the crystal's structure and ground state.", "The gap of a halide in r²SCAN is typically 25 to 35% too narrow, by our tests."], "values": {"r²SCAN_gap_without_the_coupling_eV": 7.61, "r²SCAN_gap_with_the_coupling_eV": 7.6, "valence_top_at": "Γ", "conduction_bottom_at": "Γ", "valence_split_off_energy_eV": 0.033, "valence_spin_splitting_meV": 0, "valence_spin_splitting_coefficient_α_eV_Å": 0, "conduction_spin_splitting_meV": 0, "conduction_spin_splitting_coefficient_α_eV_Å": 0}, "structure": {"cell": {"a": 8.111}, "sites": [["Y", "4a", 0, 0, 0], ["Ga", "4b", 0.5, 0.5, 0.5], ["F", "24e", 0.2675, 0, 0]], "relaxed_in": "r²SCAN", "starting_structure": "a calculated one from the Alexandria database"}, "ground_state": {"method": "r²SCAN", "program": "dft", "energy_above_hull_meV_per_atom": 43, "magnetic_order": "none"}, "notes_on_the_results": {"notes": ["Without the coupling, the valence edge at Γ is a threefold level. With it, the edge there is fourfold, counting spins, and a twofold level lies 33 meV lower, which is the split-off energy.", "Without the coupling, the conduction edge isn't a threefold level that lies clear of the other bands, so it gets no split-off energy."]}, "run_times": {"this_property": ["r²SCAN+SOC single point with band energies (8 atoms, 4×4×4 k-mesh, with a search for the band edges over many further k-points): 5 s on 16 vCPUs (AMD EPYC)."]}}